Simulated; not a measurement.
{"formula": "GeAs", "space_group": "R3m", "property": "electric field gradients and quadrupole couplings", "method": {"name": "r²SCAN+rVV10", "program": "dft", "known_error": "In our tests on 74 crystals, 83 quadrupole couplings of various elements lay typically 10% from the measured ones, and within 25% four times in five, though small ones can be far off."}, "notes": ["The gradients are for atoms at rest. Vzz is the tensor's principal value of largest size. A coupling is the size of eQVzz/h, for the isotope's tabulated quadrupole moment Q (Stone, IAEA, INDC(NDS)-0833, 2021). A site's number counts its element's sites in the structure's order."], "caution": "Some of these results are doubtful; see the notes after them.", "structure": {"cell": {"a": 3.765, "c": 23.591}, "sites": [["Ge", "3a", 0, 0, 0], ["Ge", "3a", 0, 0, 0.104], ["As", "3a", 0, 0, 0.2858], ["As", "3a", 0, 0, 0.4849]], "relaxed_in": "r²SCAN+rVV10", "starting_structure": "a calculated one from the Alexandria database"}, "values": {"sites": {"Ge1": {"Vzz_1e21_V_per_m2": -1.44, "asymmetry": 0.0, "isotope": "73Ge", "quadrupole_coupling_size_MHz": 6.81, "highest_NQR_line_MHz": 1.14}, "Ge2": {"Vzz_1e21_V_per_m2": -1.7, "asymmetry": 0.0, "isotope": "73Ge", "quadrupole_coupling_size_MHz": 8.05, "highest_NQR_line_MHz": 1.34}, "As1": {"Vzz_1e21_V_per_m2": -8.8, "asymmetry": 0.0, "Vzz_axis": "along c", "isotope": "75As", "quadrupole_coupling_size_MHz": 66.2, "highest_NQR_line_MHz": 33.1}, "As2": {"Vzz_1e21_V_per_m2": -8.54, "asymmetry": 0.0, "Vzz_axis": "along c", "isotope": "75As", "quadrupole_coupling_size_MHz": 64.2, "highest_NQR_line_MHz": 32.1}}}, "ground_state": {"method": "r²SCAN+rVV10", "program": "dft", "energy_above_hull_meV_per_atom": 20, "magnetic_order": "none"}, "notes_on_the_results": {"notes": ["By Löwdin's projections, As1's p orbital along the axis of Vzz holds 1.29 electrons, and the two across it 1.04 each on average; As2's p orbital along the axis of Vzz holds 1.29 electrons, and the two across it 1.04 each on average. These counts move charge from anions to cations, so they compare only between sites with like neighbours, and to about 0.03 electron. In our tests such counts followed large changes of a gradient, but not always those of about 10%.", "At Ge1 and Ge2, a coarser mesh of k-points may change the gradient by up to a quarter, or by 0.04 × 10²¹ V/m² where it is small.", "The remaining notes are on the crystal's structure and ground state.", "The crystal lies 20 meV per atom above another structure of this formula, one from the Materials Project in space group C2/m.", "The ground state's bands, in r²SCAN+rVV10, touch or overlap only slightly, and that functional can close a real gap."]}, "run_times": {"this_property": ["r²SCAN+rVV10 single point with electric field gradients, 2 runs (4 atoms): 19 s (4,624 k-points) and 29 s (10,800 k-points) on 16 vCPUs (Intel Xeon).", "r²SCAN+rVV10 single point (4 atoms, 2,700 k-points): 37 s on 4 vCPUs (Intel Xeon).", "Together these used 15 vCPU-minutes."]}}